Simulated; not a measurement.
{"fragment": "CH3CH(CH3)NCCH3", "formula": "C5H10N", "face": "NiAl(110)", "about": "Part of a network of reactions for the thermal atomic layer deposition of NiAl on itself. The slab was cut from the crystal at rev-vdW-DF2's lattice (a = 2.881 Å), and is 6.2 Å thick, with its lowest 50% of atoms held and Al and Ni outermost. In rev-vdW-DF2 it had the lowest surface energy of 8 endings of 5 low-index faces that aren't polar, each in its smallest cell, at chemical potentials midway between those of the film's equilibria with its two neighbouring solids. In rev-vdW-DF2's tests of this slab with Cl, CO and an adatom, a finer k-mesh than the energies' moved an energy of adsorption by up to 0.02 eV (1.2%), a wider cell (where the site was the same) by 0.01 eV (1.1%), and more held layers by 0.04 eV (2.9%), where the percentages are of those energies' mean size.", "method": "Plane-wave PAW DFT. rev-vdW-DF2 made the structures and vibrations, from starts that learned potentials proposed, and r²SCAN+rVV10, optB88-vdW and RPBE are single points on those structures. optB88-vdW is close kin to rev-vdW-DF2, so their agreement shows little, and RPBE has no dispersion, so it binds large fragments too weakly. A star marks what is adsorbed. Each fragment is alone in its cell on a clean face, where a film that grows is crowded and rough. Energies are electronic, with no zero-point energy unless they say so. The slab is Al32Ni32, with its lowest 32 atoms held, in a cell of 0.94 nm² by 25 Å, with a dipole correction. Its k-mesh is 2×2 shifted for structures and 3×3 for energies, which are extrapolated from a Gaussian smearing of 0.2 eV. Each energy had a search for lower electronic states. rev-vdW-DF2's also tested for a magnet, and the other methods have spin only where it found one. Free molecules and solids were relaxed in rev-vdW-DF2 too, in cells and meshes of their own, and each method has one cutoff for them and the slab. Atoms count as bonded within 1.22 times the sum of their covalent radii plus 0.1 Å, and hollows of different stacking aren't told apart. Wavenumbers are with the slab held still, so by the reduced mass the stretch of a bond to one of its atoms is too low, by up to about half where that atom is much the lighter.", "search": "The learned potential PET-MAD relaxed 112 starts, which were made by docking it at random sites. It then tried 96 changes to the lowest. Another learned potential relaxed 144 more starts. DFT relaxed 5 of the proposed structures.", "known_errors": ["Against 9 binding energies of H, O and small molecules on Ru, Rh and Ir, derived from measurements, the mean absolute error was 0.33 eV (29% of the mean size) in rev-vdW-DF2, 0.49 (43%) in r²SCAN+rVV10, 0.33 (29%) in optB88-vdW and 0.29 (25%) in RPBE. In rev-vdW-DF2, all of them were too strong. RPBE's error is mostly that of NH₃ and two alkanes, which it binds too weakly or not at all. In rev-vdW-DF2, 7 differences between them of over 0.2 eV (0.61 on average) were 25% off, and 100% had the right sign. So rev-vdW-DF2 missed our pass mark (0.2 eV and 25%, with differences under 50% off and 85% right in sign). Trends between faces are barely tested. No measured case had a halogen, a precursor or a large ligand, or was on Mo or a compound.", "A random 75 early fragments were searched again, about three times as hard and from another seed. In rev-vdW-DF2 that found a state over 0.1 eV lower (3% of a mean formation energy) in 6 of them, by at most 0.8 eV. The larger ones among them had had about 50 to 65 starts on PET-MAD, where later ones have 112."], "formation_energy_eV": {"reaction": "5 CH4(g) + NH3(g) → CH3CH(CH3)NCCH3* + 6.5 H2(g)", "rev-vdW-DF2": 3.67, "r²SCAN+rVV10": 4.12, "optB88-vdW": 3.55, "RPBE": 5.56, "range": "2.01 eV, 48% of their mean size (0.57 eV without RPBE)", "signs": "agree"}, "in_rev-vdW-DF2": {"bonded": "C to 1 Ni; N to 1 Al", "bonds_to_the_slab_Å": {"C5–Ni(s)": [1.92], "N6–Al(s)": [1.96]}, "own_bonds_Å": {"C1–C5": 1.51, "C5–N6": 1.31, "N6–C7": 1.48, "C7–C9": 1.52, "C7–C13": 1.53}, "bader_charge_e": -0.6, "bader_charges_e": {"C1": 0.01, "C5": 0.36, "N6": -1.37, "C7": 0.33, "C9": 0.01, "C13": 0.02}, "work_function_eV": {"clean": 4.89, "with_it": 3.83}, "d_band_centre_of_the_bonded_atoms_when_clean_eV": -1.53, "largest_move_of_a_slab_atom_Å": 0.16, "poses_and_their_eV_above_it_on_the_structures_mesh": [["C to 1 Ni; N to 1 Al", 0.0], ["C to 1 Ni; N to 1 Al", 0.02], ["C to 2 Ni; N to 1 Al and 1 Ni", 0.14]], "structure_Å": "C1 0.00 0.00 2.95; H2 0.06 0.93 3.54; H3 -1.04 -0.13 2.62; H4 0.26 -0.84 3.61; C5 0.94 0.08 1.77; N6 2.24 0.11 1.96; C7 2.90 0.00 3.28; H8 2.17 0.32 4.05; C9 4.11 0.93 3.34; H10 4.87 0.64 2.59; H11 4.57 0.88 4.34; H12 3.82 1.97 3.14; C13 3.29 -1.46 3.53; H14 3.78 -1.55 4.51; H15 3.99 -1.80 2.75; H16 2.42 -2.12 3.50; Ni(s) 0.31 0.15 -0.04; Al(s) 2.95 0.12 0.13"}, "run_times": ["a search for a fragment's poses with the learned potential PET-MAD (80 atoms): 504 s on 16 vCPUs (AMD EPYC).", "relaxations with a learned potential, and not DFT (80 atoms): 29 s on one shared H100.", "rev-vdW-DF2 relaxation of a slab, 6 runs (64 to 80 atoms): 23 to 261 s each on 16 vCPUs (AMD EPYC, Intel Xeon).", "rev-vdW-DF2 single point on a slab, with a search for lower electronic states, 3 runs (64 to 80 atoms): 12 to 482 s each on 16 vCPUs (AMD EPYC, Intel Xeon).", "r²SCAN+rVV10 single point on a slab, with a search for lower electronic states, 2 runs (64 to 80 atoms): 68 to 2,057 s each on 16 vCPUs (AMD EPYC, Intel Xeon).", "optB88-vdW single point on a slab, with a search for lower electronic states, 2 runs (64 to 80 atoms): 25 to 329 s each on 16 vCPUs (AMD EPYC, Intel Xeon).", "RPBE single point on a slab, with a search for lower electronic states, 2 runs (64 to 80 atoms): 17 to 23 s each on 16 vCPUs (AMD EPYC).", "rev-vdW-DF2 force constants of an adsorbate by finite differences in the DFT code, 3 runs (80 atoms): 293 to 837 s each on 16 vCPUs (AMD EPYC, Intel Xeon)."]}